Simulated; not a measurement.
{"formula": "Hf3N4", "space_group": "I-43d", "property": "the elastic constants, and the bulk, shear and Young's moduli", "method": {"name": "small strains, starting from the crystal as relaxed in PBEsol", "program": "our DFT code", "run_in": "PBEsol", "as_run": ["Our DFT code strained the relaxed crystal, in PBEsol."], "in_general": "The cell is strained slightly along each independent direction, its atoms are relaxed, and the elastic constants are read from the stresses, in the ground state's own method and magnetic order. The moduli are Hill's means for a dense polycrystal at 0 K. They say how a perfect crystal gives at first, and nothing of when it yields or breaks. Our DFT code, VASP or ABINIT gives the forces and stresses, and our own scripts fit the constants to them. Outside our DFT code they also relax the atoms, and they correct VASP's stress for its cutoff."}, "notes": ["Our DFT code strained the relaxed crystal, in PBEsol."], "values": {"bulk_modulus_in_GPa": 252, "shear_modulus_in_GPa": 147, "Young's_modulus_in_GPa": 370}, "structure": {"cell": {"a": 6.651}, "sites": [["Hf", "12a", 0.375, 0, 0.25], ["N", "16c", 0.0696, 0.0696, 0.0696]], "relaxed_in": "PBEsol", "starting_structure": "a measured one from the Crystallography Open Database"}, "notes_on_the_results": {"notes": ["Elastic constants in GPa (atoms relaxed under strains of about 1%): C₁₁ = 460, C₁₂ = 148, C₄₄ = 142.", "A polycrystal, by Hill's mean: bulk modulus 252 GPa, shear modulus 147 GPa, Young's modulus 370 GPa, Poisson's ratio 0.26."]}, "run_times": {"this_calculation": ["Our DFT code, PBEsol relaxation in a fixed cell for the elastic constants, 3 runs (14 atoms, 5×5×5 k-mesh): from 5 s (1 step) to 23 s (4 steps) on 4 vCPUs (AMD EPYC), summing to 51 s."]}}